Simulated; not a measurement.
{"formula": "PtTe", "space_group": "R-3m", "property": "vacancy", "of": {"defect": "Te vacancy", "charge": 0}, "method": {"name": "r²SCAN+rVV10 supercell, relaxed in a fixed cell", "program": "dft", "known_error": "In 25 pure metals the vacancy's energy was 0.3 eV from the measured one on average and up to 1.1 eV off; no alloy or metallic compound was checked, and of magnetic compounds only two oxides, whose O vacancies were 0.3 and 0.9 eV too high."}, "notes": ["It is in a supercell of 48 atoms that repeats every 10.7 Å.", "In the compound the chemical potential of Te is at most its element's, and wherever it is lower, the vacancy costs less by as much.", "The values leave out spin–orbit coupling."], "caution": "The crystal's structure or ground state is in some doubt; see the notes after the results.", "values": {"formation_energy_with_its_atom_put_in_its_element_eV": 2.37, "the_same_with_no_atom_moved_eV": 2.57, "element_as": "trigonal Te (space group P3_121)", "change_of_net_moment_muB": 0.0}, "structure": {"cell": {"a": 3.964, "c": 20.212}, "sites": [["Pt", "6c", 0, 0, 0.1301], ["Te", "6c", 0, 0, 0.4024]], "relaxed_in": "r²SCAN+rVV10", "starting_structure": "a measured one from the Crystallography Open Database"}, "ground_state": {"method": "r²SCAN+rVV10", "program": "dft", "energy_above_hull_meV_per_atom": 0, "magnetic_order": "none"}, "notes_on_the_results": {"notes": ["Relaxing moves the nearest atoms: 3 Pt by 0.03 Å outwards on average.", "The final run's finer k-points lowered the vacancy's energy by 0.13 eV, which is included. A learned potential (PET-OMat) gave DFT its first guess, and found no other low minimum by pushing the atoms around this vacancy.", "The remaining notes are on the crystal's structure and ground state.", "Learned potentials relaxed some other structures of this formula and put them higher, and DFT didn't calculate them, so one may still be lower."]}, "run_times": {"this_property": ["The learned potential PET-OMat, relaxations of a supercell with a vacancy (47 atoms, 1 defect position): 20 s on 16 vCPUs (Intel Xeon).", "r²SCAN+rVV10 relaxation in a fixed cell, 2 runs (16 k-points): 47 s (47 atoms, 5 steps) and 75 s (48 atoms, 4 steps) on 16 vCPUs (AMD EPYC).", "r²SCAN+rVV10 single point, 5 runs: from 27 s (4 atoms, 1,800 k-points) to 3.7 min (47 atoms, 150 k-points) on 16 vCPUs (AMD EPYC), summing to 6.9 min.", "r²SCAN+rVV10 single point (4 atoms, 192 k-points): 9 s on 4 vCPUs (AMD EPYC).", "Together these used 2.5 vCPU-hours.", "Its runs, timed or not, include those on the perfect crystal, but not any shared ones behind its element's energy."]}}